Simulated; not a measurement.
{"material": "amorphous Hf₅₅Si₃₄Al₁₁ oxynitride with 50% N", "nominal_atomic_percent": {"Al": 4.3, "Hf": 21.52, "N": 30.44, "O": 30.44, "Si": 13.3}, "how_its_cells_were_made": "The learned potential PET-MAD-S 1.6 cooled 6 melts of about 100 atoms (starting temperature 4300 to 4500 K) at 94 to 99 K/ps, with its pressure corrected to DFT's, to 45% of their starting temperature, and then to 300 K in a few ps. VASP, in r²SCAN+rVV10 without spin, then relaxed each glass's atoms and volume at 0 K. Springs kept the hot anions from pairing. So fast a quench leaves more disorder than a real glass has, and the composition may really crystallise or unmix.", "cell": "Number 1 of 6. One cell's values scatter about the glass's.", "atoms_in_the_cell": {"Al": 5, "Hf": 22, "N": 31, "O": 31, "Si": 13}, "structure": {"method": "A learned potential's quench, last relaxed in r²SCAN+rVV10 by our DFT code.", "cubic_cell_side_angstrom": 10.75, "positions_angstrom": {"Al": [[4.89, 7.61, 0.53], [5.16, 5.82, 5.33], [9.88, 8.6, 0.48], [0.83, 0.58, 1.21], [0.07, 6.95, 3.08]], "Hf": [[3.5, 6.62, 2.95], [8.58, 5.96, 5.65], [6.04, 2.34, 10.27], [2.27, 2.78, 9.9], [4.57, 8.46, 8.38], [5.97, 8.57, 5.39], [7.17, 3.51, 7.2], [3.06, 10.33, 3.55], [6.14, 10.38, 2.59], [8.19, 2.02, 4.23], [0.44, 3.55, 1.96], [2.06, 5.9, 10.04], [4.96, 1.66, 4.76], [9.12, 9.1, 4.62], [1.15, 8.36, 8.25], [7.63, 6.62, 9.61], [7.08, 7.26, 2.51], [5.99, 4.21, 2.18], [2.49, 0.7, 7.06], [4.79, 5.44, 8.35], [9.9, 4.8, 8.7], [0.81, 1.76, 4.46]], "N": [[1.38, 1.32, 8.87], [6.78, 1.6, 5.86], [6.72, 1.7, 8.38], [6.0, 8.73, 1.54], [8.53, 7.34, 0.86], [0.07, 9.44, 6.75], [0.37, 1.53, 6.53], [10.47, 5.45, 2.04], [5.08, 10.27, 4.53], [5.58, 6.9, 9.62], [8.11, 8.31, 6.2], [8.93, 5.08, 10.37], [5.27, 6.19, 1.91], [4.38, 0.95, 2.54], [8.2, 5.53, 7.71], [4.02, 1.21, 10.33], [2.18, 10.3, 5.39], [1.82, 7.57, 6.29], [9.31, 2.63, 8.4], [1.63, 3.55, 3.57], [6.18, 9.72, 7.36], [7.82, 0.85, 2.52], [2.88, 9.8, 8.42], [2.99, 2.24, 5.3], [9.37, 0.37, 4.99], [2.08, 10.03, 0.54], [2.01, 2.1, 1.09], [2.92, 7.12, 0.72], [7.87, 0.99, 10.48], [2.85, 8.56, 2.81], [8.79, 10.74, 7.8]], "O": [[10.57, 5.75, 5.83], [8.2, 3.95, 5.46], [6.21, 2.92, 3.71], [9.85, 10.27, 1.12], [0.31, 8.57, 4.19], [4.13, 4.74, 4.14], [4.5, 3.24, 1.05], [8.07, 8.38, 8.96], [7.26, 8.99, 3.78], [0.53, 6.38, 8.84], [7.78, 5.26, 2.22], [4.49, 7.33, 4.52], [9.97, 2.68, 3.56], [0.92, 3.76, 8.21], [1.14, 4.28, 0.03], [3.37, 4.47, 9.35], [7.04, 3.29, 0.85], [1.21, 0.45, 2.99], [5.47, 4.52, 6.56], [6.09, 4.07, 9.06], [4.45, 9.2, 10.27], [0.47, 8.04, 1.61], [6.74, 6.37, 4.68], [2.39, 4.9, 5.95], [0.01, 8.75, 9.75], [9.11, 7.14, 3.77], [1.57, 6.31, 3.91], [10.17, 1.86, 1.08], [4.5, 1.04, 6.98], [5.16, 7.07, 6.87], [3.11, 7.0, 8.62]], "Si": [[3.68, 1.8, 1.26], [8.82, 0.86, 1.13], [3.26, 10.36, 10.08], [2.06, 8.51, 1.31], [7.89, 9.25, 7.62], [9.99, 0.19, 6.58], [1.38, 6.14, 5.58], [1.19, 8.93, 5.54], [6.09, 0.71, 7.16], [9.05, 5.68, 1.19], [0.23, 2.29, 8.03], [8.33, 1.26, 8.88], [2.79, 3.84, 4.73]]}}, "density": {"method": "The volume that VASP's r²SCAN+rVV10 gave after the learned potential's quench.", "known_error": "It was 4% from the measured density (root mean square) in 45 oxide glasses and dense films.", "g_per_cm3": 7.16}, "thermal_conductivity": {"method": "Calculated by the harmonic theory of Allen and Feldman, in r²SCAN+rVV10 without spin, by our plane-wave PAW DFT code. That relaxed the cell's atoms again at its volume, to 0.003 eV/Å, and found its force constants by perturbation theory, at 500 eV and Γ. They were interpolated to 4×4×4 wavevectors, with the long-ranged forces of the Born charges. A mode's diffusivity sums its couplings to the others by the heat flux, and we gave that sum's delta function a Gaussian's standard deviation of 1.4 meV, which is four spacings of the lower half of the modes. The modes have Bose–Einstein statistics, and the structure is frozen at every temperature. Anharmonicity, the long free paths of sound waves, any electrons' heat and a film's interfaces are left out.", "known_error": "It usually reads low, and it failed its check on films. For about 55 bulk oxide glasses at room temperature, it gave a median 0.8 of the measured value, and 0.65 to 1.1 for eight in ten. About a quarter of those were measured as diffusivities, which we multiplied by our own heat capacities. For 19 oxide and nitride films the median was 0.8 too, but that range was 0.5 to 1.6, and it predicted the changes between one laboratory's films no better than assuming none. In–Zn and In–Ga–Zn oxides read 0.45 to 0.75, and no oxide of Hf or Zr could be checked. Other temperatures are nearly unchecked, and the cold values can be much lower still, as Si₃N₄'s was at 100 K.", "at_300_k_w_per_m_k": 0.708, "along_x_y_and_z_at_300_k_w_per_m_k": [0.713, 0.718, 0.694], "by_temperature_w_per_m_k": {"100 K": 0.327, "150 K": 0.458, "200 K": 0.563, "250 K": 0.646, "300 K": 0.708, "400 K": 0.793, "500 K": 0.844, "600 K": 0.875}}, "dielectric_response": {"method": "Perturbation theory in r²SCAN+rVV10 by our DFT code, on a shifted 2×2×2 mesh, with the ions' part from the harmonic modes at Γ. One soft mode can dominate that part in a cell.", "known_error": "These weren't themselves checked against measurements. In 356 oxide cells both constants were a median 2% above those of a method in VASP, whose static constant erred by about 25% against measured oxides. That one was 1.6 to 1.8 times too high for five of nine films with much La or Zr, and only 0.4 to 0.6 of the four highest measured constants, those of Nb₂O₅, SrTa₂O₆, LaLuO₃ and a bismuth borate.", "electronic_dielectric_constant": 4.71, "static_dielectric_constant": 14.7, "mean_born_charges_e": {"Al": 3.11, "Hf": 4.57, "N": -2.77, "O": -2.37, "Si": 3.3}}, "run_times": ["r²SCAN+rVV10 relaxation, perturbation theory with a field and Allen–Feldman sums in our DFT code (102 atoms): 698 s on 16 vCPUs (AMD EPYC)."]}